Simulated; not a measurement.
{"material": "amorphous SiO₂/largely crystalline HfO₂ with an oxide layer of Be", "family": "dipole layers between amorphous silica and largely crystalline hafnia", "design": {"dopant": "Be", "codopant": null, "share": 50}, "added_cations_1e14_per_cm2": {"Be": 7.26}, "method": "Learned potentials made this structure. NEP89 quenched the two films, and PET-MAD relaxed them, and then, with every mass set to 25 u, melted the middle of the stack at 5000 K, held it at 3200 K for 4.5 ps, cooled it to 1400 K in 9 ps and then to 100 K, and relaxed it. r²SCAN at 500 eV (PAW, Γ point, dipole correction) then relaxed it for up to 12 steps, towards 0.12 eV/Å. Atoms tagged 0 stayed where the potentials put them, and those tagged 2 moved as one body. The undoped stacks' and crystalline oxides' values were calculated beforehand in the DFT code, with the same PAW files. A threshold shift is the vacuum step of a blank, which is the same stack with a layer of HfO₂, less this stack's.", "check_against_measurements": "This method missed its check: for six elements, differences between mean shifts were 0.32 V off, where 0.25 was allowed and predicting no change gives 0.44. That supports a large change's direction, and not its size. The other quantities are unchecked. No measured shift was compared for Be.", "limits": "There is no silicon channel, gate metal or fixed charge, and the layer was put at the interface by hand. The potentials have no explicit long-range electrostatics. PET-MAD's energies favour large dipoles more than r²SCAN's do, so it probably exaggerates differences between layers. The slab's free faces can set its gap. The melt's height is fixed by an assumed volume for each oxide, which the added thickness mostly repeats.", "note": "This is one small glass. Its step scatters from glass to glass by 0.6 to 1.2 V, depending on the layer, so only the mean of many is a prediction. A state's shares are as the DFT code divides it among the atoms, and another division would give other shares.", "zero_of_the_shifts": "The blank only adds HfO₂ to HfO₂, which should shift nothing, yet its vacuum step lies 0.26 ± 0.05 V from that of the stack with no layer, for an unknown cause. So the zero of these shifts is unsure by about that much, and those from the blank were mostly more negative than the measured ones.", "threshold_shift_of_all_cells_V": {"mean": 0.151, "standard_error": 0.078, "cells": 127, "mean_from_the_stack_with_no_layer": 0.411}, "r2SCAN": {"vacuum_step_hafnia_less_silica_eV": -0.683, "slab_gap_eV": 4.121, "highest_filled_state_shares": {"Si": 0.0, "O": 0.96, "Hf": 0.04, "Be": 0.0}, "lowest_empty_state_shares": {"Si": 0.01, "O": 0.44, "Hf": 0.54, "Be": 0.01}, "threshold_shift_V": -1.459, "largest_force_left_eV_per_angstrom": 0.099, "dopants": {"Be": {"effective_coordination_number": 3.18, "oxygen_bond_angstrom": 1.602, "share_of_its_oxygens_on_Si": 0.67, "share_of_its_oxygens_on_Hf": 0.48}}, "Si_O_Si_bridges": 39, "oxygens_on_one_Si": 18, "O_O_bonds": 0}, "structure_from_the_learned_potentials": {"cell_angstrom": [10.5, 10.5, 28.0], "elements": "Si Si O O O Si O Si Si O O Si O O Si O O O O O O Si O O Si Si Si Si O O O Si O O O O Si O Si O O O O O Si O O O Si O O Si O Si O O Si O O O Si O Si O O O O O Si O Si O Hf O Hf O O O O O O O O O Hf Hf Hf Hf O O O O O O O Hf Hf Hf O O O O O Hf Hf O O O O Hf O Hf O O O Hf O Hf Hf O Hf O O Hf O O O O Hf Hf Hf O Hf O O O O O Hf O Hf O O O O O Be O O O Be O Be O Be O Be Be Be Be", "tags": "1101001110111000010010110100001001100010000000110111110001011111001110111111111111212121212221121122212222212222121221221212122121211121211112221111111111111111", "positions_angstrom": [[10.293, 3.581, 12.376], [5.741, 7.538, 9.68], [6.332, 1.3, 5.363], [2.931, 8.517, 14.098], [5.314, 8.679, 8.57], [4.929, 1.329, 6.216], [2.64, 2.1, 10.793], [7.928, 3.763, 10.742], [3.515, 9.949, 13.521], [9.841, 3.925, 7.09], [2.66, 6.609, 12.603], [8.767, 9.308, 13.236], [6.228, 4.189, 13.931], [1.359, 10.039, 5.609], [8.41, 9.022, 7.557], [3.289, 8.158, 5.79], [5.456, 6.79, 6.586], [9.226, 4.442, 11.485], [3.045, 9.826, 7.802], [9.927, 9.384, 7.128], [4.508, 6.64, 10.184], [8.284, 3.799, 7.551], [0.132, 2.216, 11.594], [5.101, 9.939, 13.068], [10.483, 0.13, 6.254], [9.884, 6.946, 14.372], [7.74, 1.018, 6.137], [6.879, 6.454, 7.28], [4.402, 2.863, 6.296], [0.426, 1.409, 7.125], [1.227, 0.364, 10.026], [3.821, 6.833, 6.569], [3.861, 0.31, 5.526], [6.73, 3.351, 16.453], [9.612, 3.007, 13.768], [8.003, 7.577, 6.952], [0.567, 2.962, 7.516], [3.082, 6.84, 8.047], [1.045, 1.981, 10.311], [7.867, 2.301, 7.124], [8.279, 9.181, 9.149], [9.19, 0.723, 5.383], [6.716, 6.516, 8.9], [3.444, 5.372, 5.942], [4.472, 10.071, 8.576], [1.948, 3.514, 6.942], [9.072, 0.092, 14.08], [3.986, 10.355, 10.084], [2.856, 9.693, 6.172], [9.122, 5.601, 13.92], [7.861, 2.262, 11.216], [3.468, 5.792, 9.252], [6.476, 8.298, 10.952], [7.137, 1.71, 16.153], [8.104, 3.951, 9.143], [0.556, 2.949, 9.134], [3.469, 4.04, 6.892], [1.015, 6.831, 14.666], [7.447, 10.14, 6.919], [7.351, 8.502, 13.601], [5.534, 3.748, 12.464], [2.565, 10.246, 12.247], [2.576, 5.087, 11.994], [1.213, 4.396, 12.556], [3.98, 4.497, 8.397], [5.157, 0.792, 7.75], [2.436, 5.229, 10.371], [6.514, 0.286, 10.446], [2.689, 0.44, 10.799], [7.414, 4.981, 6.856], [7.537, 9.593, 10.509], [8.628, 9.676, 11.663], [5.829, 7.204, 17.42], [9.144, 7.457, 15.66], [7.825, 4.182, 18.323], [5.506, 2.093, 12.428], [9.612, 0.327, 18.015], [9.67, 5.423, 18.799], [6.084, 3.261, 18.997], [3.578, 6.111, 14.985], [6.469, 4.389, 11.29], [9.369, 2.905, 18.762], [2.451, 9.668, 22.629], [7.244, 6.084, 18.246], [2.449, 2.984, 21.103], [4.903, 4.758, 15.514], [5.948, 8.232, 21.109], [7.778, 9.885, 18.546], [4.199, 6.829, 20.623], [6.932, 0.796, 17.457], [9.45, 9.664, 22.634], [7.698, 9.351, 20.816], [2.448, 1.608, 22.576], [9.361, 8.48, 19.003], [3.657, 0.707, 14.545], [4.201, 0.318, 22.201], [2.261, 1.491, 16.021], [0.696, 4.109, 18.396], [2.449, 6.858, 22.578], [0.699, 9.351, 20.813], [0.702, 6.83, 20.622], [3.968, 8.146, 17.056], [0.699, 4.101, 20.81], [5.949, 2.984, 21.103], [7.7, 0.317, 22.202], [2.447, 4.416, 22.63], [7.697, 6.831, 20.623], [0.62, 7.896, 17.255], [4.198, 1.58, 20.619], [7.7, 5.568, 22.202], [0.702, 1.579, 20.618], [9.449, 2.983, 21.103], [8.867, 4.842, 16.559], [5.95, 4.412, 22.632], [5.779, 8.921, 18.891], [4.199, 5.568, 22.204], [7.7, 1.579, 20.619], [3.946, 9.784, 18.369], [0.7, 5.567, 22.201], [9.45, 6.854, 22.576], [0.645, 9.5, 18.42], [4.2, 4.102, 20.815], [0.86, 1.246, 14.812], [9.449, 8.233, 21.107], [4.106, 1.2, 17.793], [4.202, 9.354, 20.812], [9.449, 1.603, 22.572], [0.751, 2.503, 17.158], [2.45, 8.234, 21.106], [4.272, 3.17, 18.145], [0.7, 0.318, 22.199], [6.393, 1.295, 14.833], [2.254, 7.0, 16.38], [4.805, 5.272, 17.438], [5.949, 9.662, 22.637], [3.996, 4.358, 12.467], [9.45, 4.414, 22.63], [8.778, 2.028, 15.971], [8.275, 4.069, 14.868], [7.523, 8.421, 17.243], [9.095, 6.95, 17.552], [5.95, 1.602, 22.57], [7.7, 4.102, 20.813], [5.946, 6.853, 22.578], [3.703, 3.222, 16.126], [1.702, 5.414, 17.267], [6.591, 1.492, 11.341], [9.956, 8.132, 13.25], [2.027, 10.354, 17.191], [6.275, 6.505, 15.57], [9.841, 1.352, 14.519], [5.302, 7.322, 13.282], [6.484, 7.349, 14.274], [2.511, 3.385, 19.019], [5.954, 8.609, 12.669], [2.426, 8.794, 19.117], [9.798, 1.839, 17.47], [3.868, 7.043, 13.676], [5.347, 0.987, 13.767], [1.804, 7.536, 13.51]]}, "structure_after_r2SCAN": {"cell_angstrom": [10.5, 10.5, 28.0], "elements": "Si Si O O O Si O Si Si O O Si O O Si O O O O O O Si O O Si Si Si Si O O O Si O O O O Si O Si O O O O O Si O O O Si O O Si O Si O O Si O O O Si O Si O O O O O Si O Si O Hf O Hf O O O O O O O O O Hf Hf Hf Hf O O O O O O O Hf Hf Hf O O O O O Hf Hf O O O O Hf O Hf O O O Hf O Hf Hf O Hf O O Hf O O O O Hf Hf Hf O Hf O O O O O Hf O Hf O O O O O Be O O O Be O Be O Be O Be Be Be Be", "tags": "1101001110111000010010110100001001100010000000110111110001011111001110111111111111212121212221121122212222212222121221221212122121211121211112221111111111111111", "positions_angstrom": [[10.339, 3.666, 12.371], [5.759, 7.553, 9.684], [6.332, 1.3, 5.363], [3.002, 8.608, 14.088], [5.314, 8.679, 8.57], [4.929, 1.329, 6.216], [2.683, 2.13, 10.74], [7.959, 3.797, 10.745], [3.583, 10.046, 13.521], [9.841, 3.925, 7.09], [2.72, 6.701, 12.569], [8.801, 9.418, 13.217], [6.266, 4.287, 13.906], [1.359, 10.039, 5.609], [8.41, 9.022, 7.557], [3.289, 8.158, 5.79], [5.456, 6.79, 6.586], [9.266, 4.491, 11.456], [3.045, 9.826, 7.802], [9.927, 9.384, 7.128], [4.529, 6.645, 10.18], [8.284, 3.799, 7.551], [0.201, 2.294, 11.614], [5.158, 10.023, 13.043], [10.483, 0.13, 6.254], [9.932, 7.048, 14.32], [7.74, 1.018, 6.137], [6.879, 6.454, 7.28], [4.402, 2.863, 6.296], [0.426, 1.409, 7.125], [1.23, 0.387, 10.067], [3.821, 6.833, 6.569], [3.861, 0.31, 5.526], [6.791, 3.477, 16.424], [9.665, 3.096, 13.759], [8.003, 7.577, 6.952], [0.567, 2.962, 7.516], [3.082, 6.84, 8.047], [1.073, 2.01, 10.316], [7.867, 2.301, 7.124], [8.279, 9.181, 9.149], [9.19, 0.723, 5.383], [6.716, 6.516, 8.9], [3.444, 5.372, 5.942], [4.472, 10.071, 8.576], [1.948, 3.514, 6.942], [9.167, 0.191, 14.059], [3.982, 10.339, 10.083], [2.856, 9.693, 6.172], [9.189, 5.688, 13.877], [7.895, 2.303, 11.248], [3.483, 5.803, 9.249], [6.484, 8.355, 10.937], [7.206, 1.836, 16.136], [8.104, 3.951, 9.143], [0.556, 2.949, 9.134], [3.469, 4.04, 6.892], [1.063, 6.96, 14.613], [7.447, 10.14, 6.919], [7.386, 8.62, 13.599], [5.571, 3.825, 12.458], [2.608, 10.338, 12.269], [2.612, 5.169, 11.99], [1.252, 4.491, 12.57], [3.98, 4.497, 8.397], [5.157, 0.792, 7.75], [2.439, 5.272, 10.368], [6.52, 0.362, 10.392], [2.71, 0.474, 10.798], [7.414, 4.981, 6.856], [7.53, 9.655, 10.486], [8.605, 9.791, 11.648], [5.917, 7.335, 17.41], [9.212, 7.548, 15.624], [7.919, 4.338, 18.304], [5.534, 2.169, 12.417], [9.696, 0.494, 17.986], [9.776, 5.592, 18.755], [6.179, 3.439, 18.972], [3.632, 6.211, 14.947], [6.504, 4.44, 11.27], [9.468, 3.079, 18.726], [2.553, 9.904, 22.601], [7.339, 6.233, 18.224], [2.551, 3.22, 21.076], [4.967, 4.884, 15.498], [6.05, 8.468, 21.081], [7.868, 10.026, 18.509], [4.301, 7.065, 20.595], [6.986, 0.929, 17.44], [9.553, 9.9, 22.606], [7.801, 9.587, 20.789], [2.55, 1.843, 22.548], [9.46, 8.658, 18.967], [3.755, 0.811, 14.53], [4.303, 0.554, 22.173], [2.339, 1.653, 15.993], [0.795, 4.268, 18.352], [2.552, 7.094, 22.551], [0.802, 9.587, 20.786], [0.804, 7.066, 20.594], [4.05, 8.268, 17.006], [0.801, 4.337, 20.783], [6.051, 3.22, 21.076], [7.802, 0.553, 22.174], [2.549, 4.652, 22.602], [7.8, 7.067, 20.595], [0.706, 8.049, 17.217], [4.3, 1.816, 20.592], [7.802, 5.803, 22.174], [0.804, 1.815, 20.59], [9.552, 3.219, 21.075], [8.944, 4.964, 16.53], [6.053, 4.648, 22.605], [5.86, 9.061, 18.858], [4.301, 5.804, 22.177], [7.803, 1.815, 20.591], [4.036, 9.932, 18.286], [0.802, 5.803, 22.174], [9.552, 7.09, 22.549], [0.739, 9.666, 18.365], [4.302, 4.338, 20.788], [0.959, 1.402, 14.755], [9.552, 8.469, 21.08], [4.161, 1.36, 17.763], [4.305, 9.59, 20.784], [9.552, 1.839, 22.544], [0.842, 2.647, 17.127], [2.553, 8.47, 21.079], [4.363, 3.326, 18.136], [0.802, 0.554, 22.172], [6.471, 1.398, 14.814], [2.319, 7.155, 16.326], [4.883, 5.403, 17.419], [6.051, 9.898, 22.61], [4.029, 4.431, 12.453], [9.552, 4.65, 22.603], [8.844, 2.163, 15.967], [8.34, 4.178, 14.865], [7.608, 8.569, 17.208], [9.191, 7.11, 17.53], [6.053, 1.838, 22.543], [7.802, 4.338, 20.786], [6.049, 7.089, 22.551], [3.77, 3.362, 16.106], [1.782, 5.56, 17.195], [6.61, 1.546, 11.331], [9.961, 8.226, 13.192], [2.118, 10.484, 17.113], [6.347, 6.623, 15.561], [9.941, 1.462, 14.468], [5.368, 7.394, 13.262], [6.549, 7.439, 14.258], [2.604, 3.578, 18.991], [5.998, 8.693, 12.667], [2.518, 8.998, 19.08], [9.881, 2.001, 17.452], [3.936, 7.12, 13.652], [5.398, 1.088, 13.776], [1.88, 7.637, 13.476]]}, "run_times": ["melt and quench of 2 cells with the learned potential PET-MAD, 64 runs (160 atoms): 2,552 to 5,423 s each on 4 vCPUs (AMD EPYC, Intel Xeon).", "r²SCAN relaxation, 127 runs (160 atoms): 100 to 763 s each on 16 vCPUs (AMD EPYC, Intel Xeon).", "HSE06 single point, 4 runs (160 atoms): 381 to 795 s each on 16 vCPUs (AMD EPYC, Intel Xeon)."]}